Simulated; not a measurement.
{"step": "Ru(acac)3* → Ru(acac)2* + acac*", "abbreviations": {"acac": "acetylacetonate, C5H7O2"}, "face": "Ru(0001)", "about": "Part of a network of reactions for the thermal atomic layer deposition of Ru on itself. The slab was cut from the crystal at rev-vdW-DF2's lattice (a = 2.711, c = 4.276 Å), and is 6.4 Å thick, with its lowest 50% of atoms held. In rev-vdW-DF2's tests of this slab with Cl, CO and an adatom, a finer k-mesh than the energies' moved an energy of adsorption by up to 0.01 eV (0.5%), a wider cell (where the site was the same) by 0.01 eV (0.6%), and more held layers by 0.07 eV (3.3%), where the percentages are of those energies' mean size.", "method": "Plane-wave PAW DFT in our DFT code. rev-vdW-DF2 made the structures and vibrations, from starts that learned potentials proposed, and r²SCAN+rVV10, optB88-vdW and RPBE are single points on those structures. optB88-vdW is close kin to rev-vdW-DF2, so their agreement shows little, and RPBE has no dispersion, so it binds large fragments too weakly. A star marks what is adsorbed. Each fragment is alone in its cell on a clean face, where a film that grows is crowded and rough. Energies are electronic, with no zero-point energy unless they say so. The slab is Ru100, with its lowest 50 atoms held, in a cell of 1.59 nm² by 27.5 Å, with a dipole correction. Its k-mesh is 2×2 shifted for structures and 3×3 shifted for energies, which are extrapolated from a Gaussian smearing of 0.2 eV. Each energy had a search for lower electronic states. rev-vdW-DF2's also tested for a magnet, and the other methods have spin only where it found one. Wavenumbers are with the slab held still, so by the reduced mass the stretch of a bond to one of its atoms is too low, by up to about half where that atom is much the lighter. Reactants and products are each at their lowest found, and apart, from runs that aren't among those timed here. For a metal complex that any cycle doses, a whole silane, H2, O2, O3 and N2O, that is only among the forms in which it lands from the gas. Free molecules and solids were relaxed in rev-vdW-DF2 too, in cells and meshes of their own, and each method has one cutoff for them and the slab. Atoms count as bonded within 1.22 times the sum of their covalent radii plus 0.1 Å, and hollows of different stacking aren't told apart.", "search": "The learned potential PET-MAD began 32 scans, and refined the lowest. Another learned potential climbed from 32 copies of the lowest tops. DFT tried 1 of the lowest paths, and a lower one may exist. Moves between sites and conformers are taken to be faster than the step. One calculator jumped between all these structures, which is the likely cause of any warning on its trajectory's energy.", "known_errors": ["Against 15 barriers of small molecules on Ru, Rh, Ir and NiAl, derived from measurements (three are those of functionals that match molecular beams, one of them RPBE), the mean absolute error was 0.41 eV (46% of the mean size) in rev-vdW-DF2, 0.50 (55%) in r²SCAN+rVV10, 0.35 (39%) in optB88-vdW and 0.16 (18%) in RPBE. On average rev-vdW-DF2 put the 7 from the gas 0.56 eV (77%) too low, the 5 splittings on the surface 0.29 eV (31%) too low and the 3 recombinations 0.28 eV (22%) too high. In rev-vdW-DF2, 29 differences between them of over 0.2 eV (0.87 on average) were 58% off, and 86% had the right sign. So rev-vdW-DF2 missed our pass mark (0.2 eV and 25%, with differences under 50% off and 85% right in sign). RPBE met it. Trends between faces are barely tested. No measured case had a halogen, a precursor or a large ligand, or was on Mo or a silicide.", "In all 26 whole reactions that were checked against tabulated enthalpies (of metal halides, carbonyls and RuO₄), all four methods put the way from the gaseous precursor to the film too far uphill, by a mean 1.6 to 1.9 eV a molecule (47% to 57% of the mean size). Their spread doesn't show this error, and how it's shared among the steps is unknown.", "A random 162 steps were searched again on PET-MAD alone, about three times as hard and from another seed. In rev-vdW-DF2 its top was over 0.1 eV lower (about 14% of a typical barrier) in 24, and that much higher in 11. Only 10 of the lower ones were converged saddles that lead to the products, and those were at most 0.5 eV lower.", "As a test of the program alone, VASP made r²SCAN+rVV10 single points on the same structures for 1099 steps of smaller fragments without spin. Its barriers differed from our DFT code's by a mean 0.004 eV (0.6% of their mean size), and by at most 0.03."], "outcome": "The top is a saddle that was converged on DFT's forces, with a negative curvature along its mode. DFT relaxations from its two sides gave the structures before and after it. Those could stop at 0.05 eV/Å, so either may be a shelf and no true minimum. It's the highest point of a path of several stages, not all of which DFT followed. The reactants are still whole on both sides of this saddle, so it only changes how they're bound. A further search went on from there towards the products, and its top lies 1.14 eV lower in rev-vdW-DF2.", "top_above_the_reactants_eV": {"rev-vdW-DF2": 0.41, "r²SCAN+rVV10": 0.45, "optB88-vdW": 0.37, "RPBE": 0.32, "range": "0.13 eV, 34% of their mean size (0.08 eV without RPBE)"}, "top_above_the_free_molecule_eV": {"rev-vdW-DF2": -2.89, "r²SCAN+rVV10": -3.43, "optB88-vdW": -2.86, "RPBE": 1.33, "range": "4.76 eV, 181% of their mean size (0.57 eV without RPBE)", "signs": "differ, but only by RPBE's"}, "reaction_energy_eV": {"rev-vdW-DF2": -1.77, "r²SCAN+rVV10": -1.97, "optB88-vdW": -1.48, "RPBE": -0.64, "range": "1.33 eV, 91% of their mean size (0.49 eV without RPBE)", "signs": "agree"}, "rates": {"about": "By transition-state theory, at kT/h over the highest in free energy of the top and the two sides, with no tunnelling, diffusion or count of equivalent paths. Where two fragments meet, a constant is per site, and is to be multiplied by both coverages. The adsorbate's atoms vibrate harmonically on a rigid slab, with imaginary modes and those under 50 cm⁻¹ raised to that, which understates the entropy of what is loosely bound.", "°C": [200, 300, 400], "forward": {"rev-vdW-DF2_zero_point_change_to_the_top_eV": 0.01, "rev-vdW-DF2_prefactor_over_the_top_at_300_°C_per_s": "4.0e+12", "log10_rate_constant_per_s": {"rev-vdW-DF2": [8.1, 8.9, 9.5], "r²SCAN+rVV10": [7.7, 8.5, 9.2], "optB88-vdW": [8.5, 9.3, 9.8], "RPBE": [9.1, 9.8, 10.2], "range": [1.4, 1.3, 1.0], "range_without_RPBE": [0.8, 0.8, 0.6]}}, "backward": {"rev-vdW-DF2_zero_point_change_to_the_top_eV": 0.07, "rev-vdW-DF2_prefactor_over_the_top_at_300_°C_per_s": "5.1e+14", "log10_rate_constant_per_s": {"rev-vdW-DF2": [-9.3, -5.1, -2.1], "r²SCAN+rVV10": [-12.0, -7.3, -4.0], "optB88-vdW": [-5.8, -2.2, 0.3], "RPBE": [3.6, 5.6, 7.0], "range": [15.6, 12.9, 11.0], "range_without_RPBE": [6.2, 5.1, 4.3]}}, "from_the_gas": {"about": "Of an ideal gas that is trapped at every collision, and then either leaves or takes this step, on 15 sites a nm².", "collisions_per_site_and_s_at_10_Pa": [4000.0, 3700.0, 3400.0], "log10_chance_per_collision": {"rev-vdW-DF2": [0.0, 0.0, 0.0], "r²SCAN+rVV10": [0.0, 0.0, 0.0], "optB88-vdW": [0.0, 0.0, 0.0], "RPBE": [-24.2, -21.9, -20.1], "range": [24.2, 21.9, 20.1], "range_without_RPBE": [0.0, 0.0, 0.0]}}}, "in_rev-vdW-DF2": {"apart": {"Ru(acac)3*": "Ru to 1 Ru; C to 1 Ru (×5); O to 1 Ru (×3)", "Ru(acac)2*": "Ru to 3 Ru; C to 1 Ru (×6); O to 1 Ru (×4)", "acac*": "C to 1 Ru (×2); O to 2 Ru (×2); C to 2 Ru"}, "along_the_path": {"before": {"eV_against_the_top_on_the_structures_mesh": -0.21, "parting_Ru1–O43_Å": 2.06, "bonded": "Ru to 1 Ru; C to 1 Ru (×5); O to 1 Ru (×3)"}, "top": {"eV_against_the_top_on_the_structures_mesh": 0.0, "parting_Ru1–O43_Å": 2.08, "bonded": "Ru to 2 Ru; C to 1 Ru (×5); O to 1 Ru (×3)"}, "after": {"eV_against_the_top_on_the_structures_mesh": -0.5, "parting_Ru1–O43_Å": 2.2, "bonded": "Ru to 3 Ru; C to 1 Ru (×6); O to 1 Ru (×2); O to 2 Ru"}}, "at_the_top": {"bonds_to_the_slab_Å": {"Ru1–Ru(s)": [2.81, 3.15], "C6–Ru(s)": [2.15], "O7–Ru(s)": [2.01], "C8–Ru(s)": [2.28], "C34–Ru(s)": [2.2], "O35–Ru(s)": [2.07], "C36–Ru(s)": [2.33], "C38–Ru(s)": [2.23], "O43–Ru(s)": [2.13]}, "own_bonds_Å": {"C2–C6": 1.52, "Ru1–O7": 2.1, "C6–O7": 1.43, "C6–C8": 1.5, "C8–C10": 1.44, "C10–C11": 1.51, "Ru1–O15": 2.02, "C10–O15": 1.28, "C16–C20": 1.51, "Ru1–O21": 2.03, "C20–O21": 1.28, "C20–C22": 1.4, "C22–C24": 1.4, "C24–C25": 1.51, "Ru1–O29": 2.01, "C24–O29": 1.28, "C30–C34": 1.51, "C34–O35": 1.39, "C34–C36": 1.47, "C36–C38": 1.44, "C38–C39": 1.52, "Ru1–O43": 2.08, "C38–O43": 1.39}, "bader_charge_e": -1.25, "bader_charges_e": {"Ru1": 1.32, "C2": 0.03, "C6": 0.32, "O7": -0.95, "C8": -0.15, "C10": 0.75, "C11": 0.01, "O15": -1.09, "C16": 0.02, "C20": 0.73, "O21": -1.05, "C22": -0.05, "C24": 0.72, "C25": 0.02, "O29": -1.04, "C30": 0.03, "C34": 0.41, "O35": -0.98, "C36": -0.11, "C38": 0.43, "C39": 0.03, "O43": -1.02}, "work_function_eV": {"clean": 5.29, "with_it": 3.83}, "d_band_centre_of_the_bonded_atoms_when_clean_eV": -1.46, "largest_move_of_a_slab_atom_Å": 0.09, "wavenumbers_cm-1": "42i 34 50 56 69 80 85 90 94 107 131 148 152 165 170 178 185 189 193 199 213 224 231 236 248 253 263 270 274 280 290 299 311 319 367 381 395 408 414 430 442 453 505 508 532 554 561 569 595 603 631 640 659 669 759 764 766 799 803 851 890 927 932 937 943 976 986 995 998 1001 1002 1008 1010 1014 1017 1049 1057 1125 1152 1178 1180 1181 1250 1264 1331 1334 1339 1345 1346 1348 1359 1386 1390 1392 1397 1400 1406 1413 1416 1417 1420 1422 1428 1430 1447 1452 1511 1522 2857 2903 2919 2920 2930 2951 2954 2976 2978 2984 2992 3004 3008 3009 3012 3017 3028 3030 3050 3051 3114", "structure_Å": "Ru1 0.00 0.00 2.65; C2 2.21 3.27 3.08; H3 1.88 2.94 4.08; H4 2.32 4.36 3.08; H5 3.20 2.82 2.88; C6 1.21 2.85 2.03; O7 1.25 1.45 1.77; C8 -0.17 3.40 2.19; H9 -0.15 4.47 2.43; C10 -1.22 2.73 2.92; C11 -2.39 3.53 3.44; H12 -2.39 4.55 3.05; H13 -2.33 3.54 4.54; H14 -3.33 3.04 3.17; O15 -1.24 1.49 3.23; C16 -1.24 -2.40 6.03; H17 -1.32 -3.40 5.56; H18 -2.25 -1.99 6.10; H19 -0.83 -2.53 7.04; C20 -0.37 -1.51 5.19; O21 -0.88 -1.16 4.06; C22 0.90 -1.14 5.66; H23 1.21 -1.55 6.62; C24 1.75 -0.25 5.02; C25 3.10 0.10 5.61; H26 3.89 -0.20 4.91; H27 3.26 -0.39 6.58; H28 3.18 1.19 5.74; O29 1.51 0.37 3.92; C30 -3.05 -3.32 3.01; H31 -4.04 -3.05 2.62; H32 -2.92 -2.81 3.98; H33 -3.01 -4.41 3.15; C34 -1.97 -2.85 2.05; O35 -2.05 -1.49 1.77; C36 -0.64 -3.46 2.17; H37 -0.70 -4.46 2.61; C38 0.72 -2.97 2.16; C39 1.75 -3.77 2.94; H40 2.76 -3.60 2.53; H41 1.54 -4.85 2.91; H42 1.76 -3.42 3.99; O43 1.13 -1.65 2.07; Ru(s) -1.08 -1.22 -0.04; Ru(s) 0.30 1.03 0.05; Ru(s) 1.69 3.45 0.01; Ru(s) -1.01 3.42 0.07; Ru(s) -2.36 -3.61 0.03; Ru(s) 0.35 -3.66 0.08; Ru(s) 1.69 -1.34 0.03"}}, "notes": ["Ru(acac)3* is taken as it lands from the gas, with no full bond from its Ru to the slab. A form with one may be much lower, and may be the one in which it lands on another face.", "Whatever has over nine atoms other than H is in a wider cell than the rest. Each energy is taken against its own cell's clean slab.", "In RPBE the reactant lies above the free molecule at this structure, so that method's rates here mean little."], "run_times": ["a search for a fragment's poses with the learned potential PET-MAD (143 atoms): 813 s on 16 vCPUs (AMD EPYC).", "a search for a step's saddles with the learned potential PET-MAD, 2 runs (143 atoms): 2,295 to 3,396 s each on 16 vCPUs (AMD EPYC).", "rev-vdW-DF2 search for a saddle and its ends in our DFT code, with the learned potential PET-MAD choosing the steps, 2 runs (143 atoms): 1,268 to 1,873 s each on 16 vCPUs (AMD EPYC).", "rev-vdW-DF2 relaxation of a slab in our DFT code (100 atoms): 82 s on 16 vCPUs (AMD EPYC).", "rev-vdW-DF2 single point on a slab in our DFT code, with a search for lower electronic states, 3 runs (100 to 143 atoms): 43 to 1,062 s each on 16 vCPUs (AMD EPYC).", "r²SCAN+rVV10 single point on a slab in our DFT code, with a search for lower electronic states, 2 runs (100 to 143 atoms): 330 to 514 s each on 16 vCPUs (AMD EPYC).", "optB88-vdW single point on a slab in our DFT code, with a search for lower electronic states, 2 runs (100 to 143 atoms): 94 to 147 s each on 16 vCPUs (AMD EPYC).", "RPBE single point on a slab in our DFT code, with a search for lower electronic states, 2 runs (100 to 143 atoms): 73 to 105 s each on 16 vCPUs (AMD EPYC).", "searches for saddles and their ends with a learned potential, and not DFT (143 atoms): 31 s on one shared H100.", "rev-vdW-DF2 force constants of an adsorbate by finite differences in our DFT code, 8 runs (143 atoms): 1,096 to 1,362 s each on 16 vCPUs (AMD EPYC)."]}